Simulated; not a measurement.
{"formula": "YSbSe3", "space_group": "P2_1/m", "property": "self-trapping of a carrier as a small polaron", "of": {"carrier": "hole"}, "method": {"name": "r²SCAN+rVV10 supercell at one k-point, searched from several distortions in PBEsol, with the carrier's self-interaction avoided by taking its energy from an orbital of the distorted, neutral cell and its forces from a run with a twentieth of it", "program": "VASP 6.6.1, with our DFT code for the permittivities", "known_error": "In 34 cases in oxides and halides, of which only three were free holes, it agreed with measurement on whether a carrier traps itself."}, "notes": ["A starting distortion around a single atom was calculated for Se and Sb, and for no other element.", "Only a few of the crystal's bonds and sites were distorted, so a trap elsewhere isn't ruled out.", "The values leave out spin–orbit coupling.", "The remaining notes are on the crystal's structure and ground state.", "Without spin–orbit coupling, a narrow gap in r²SCAN+rVV10 of a compound of Sb, Te, Hg or Tl can be too wide as well as too narrow."], "structure": {"cell": {"a": 7.237, "b": 4.044, "c": 9.69, "beta": 90.37}, "sites": [["Y", "2e", 0.0745, 0.25, 0.1839], ["Sb", "2e", 0.4128, 0.25, 0.7979], ["Se", "2e", 0.1, 0.25, 0.6569], ["Se", "2e", 0.4211, 0.25, 0.3424], ["Se", "2e", 0.7718, 0.25, 0.9921]], "relaxed_in": "r²SCAN+rVV10", "starting_structure": "a calculated one from the Alexandria database"}, "values": {"trapping_energy_eV": 0.0}, "ground_state": {"method": "r²SCAN+rVV10", "program": "our DFT code", "energy_above_hull_meV_per_atom": 30, "magnetic_order": "none"}, "notes_on_the_results": {"notes": ["The supercell has 50 atoms, and its images lie 10.9 Å apart. In that cell, at one mean-value k-point, away from Γ, VASP relaxed six starting distortions with PBEsol, in which none bound the hole, and then the likeliest of them with r²SCAN+rVV10. In r²SCAN+rVV10, at that k-point, the undistorted cell's highest filled orbital is 68% on Se, 24% on Sb and 8% on Y, counting only what lies within spheres about the atoms.", "No self-trapped hole was found. From the likeliest starting structure it spread too far to count as localised in both functionals, even when the forces that it exerts on the atoms were artificially increased. So the trapping energy is given as 0. A large polaron, wider than the cell, isn't ruled out."]}, "run_times": {"this_property": ["Our DFT code, r²SCAN single point, 2 runs (10 atoms): 13 s (36 k-points) and 20 s (140 k-points) on 4 vCPUs (AMD EPYC).", "Our DFT code, r²SCAN single point with band energies (10 atoms, 36 k-points, bands at 86 k-points): 12 s on 16 vCPUs (AMD EPYC).", "Our DFT code, r²SCAN single point with band energies, 2 runs (10 atoms, 36 k-points): 12 s (bands at 22 k-points) and 22 s (bands at 29 k-points) on 4 vCPUs (AMD EPYC).", "Our DFT code, r²SCAN DFPT Γ-point phonons, permittivity and Born charges with their ground state (10 atoms, 96 k-points, further k-points of its own for the field's response): 68 s on 16 vCPUs (AMD EPYC)."]}}